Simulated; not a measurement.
{"formula": "Cu9S8", "space_group": "Fm-3m", "property": "optical response and colour of a metal", "method": {"name": "r²SCAN", "program": "dft", "known_error": "In our tests on 21 metals, its reflectance near 633 nm missed the measured one by 4 percentage points in the median, but by 19 to 28 in copper, TiN and AuAl₂, and in an earlier test by 38 in VN."}, "notes": ["The spectrum is that of independent particles, without local fields or spin–orbit coupling. The free electrons' damping isn't calculated, but taken as 0.1 eV. The transitions between bands are smeared by 0.1 eV, and their lifetimes, which would smooth peaks and dips, are left out.", "A reflectance is a flat surface's at normal incidence, and the colour is that of its mirror reflection in daylight. They and ε are means over polarisations. The film is free-standing and has that mean ε, and the sunlight is AM1.5G. The sphere is far smaller than the wavelength, and a value for a range is a mean over photon energy. The dip is the lowest clear local minimum from 390 to 750 nm, and its place is only rough.", "r²SCAN puts the filled d bands of Cu too high, so any transitions from them begin too low, in a true metal by some tenths of an eV.", "The lowest plasmon is taken as the first energy at which ε₁ rises through zero with an ε₂ under 2, or under 5 if that zero is sharp. The strongest peak of energy loss can lie far higher. Over 8 eV ε₁ often grazes zero, so the plasmon can be many eV wide, and another zero could have counted. Its energy hasn't been tested against measurement."], "caution": "The crystal's structure or ground state is in some doubt; see the notes after the results.", "values": {"unscreened_plasma_energy_of_free_electrons_eV": 3.23, "lowest_plasmon_eV": 19.53, "interband_onset_eV": null, "reflectance_percent": {"450 nm": 17, "550 nm": 26, "633 nm": 43, "650 nm": 50}, "permittivity_at_633_nm": {"ε1": -1.7, "ε2": 2.5}, "dip_in_reflectance": {"wavelength_nm": 560, "reflectance_percent": 26}, "interband_ε2": {"0.5 eV": 70, "0.75 eV": 22, "1 eV": 6.5, "1.25 eV": 2.2, "1.5 eV": 1.6, "2 eV": 2.4, "3 eV": 2.0, "5 eV": 4.8}, "plasmonic_quality_−ε1/ε2_at_633_nm": 0.7, "colour_CIELAB": {"L*": 60, "a*": 2, "b*": 16, "C*": 16}, "sunlight_absorbed_by_an_opaque_piece_percent": 41, "daylight_through_a_10_nm_film_percent": 70, "absorption_of_a_small_sphere_in_water_um2_per_um3": {"400 to 700 nm": 39, "700 to 1350 nm": 18}, "mean_interband_ε2_from_800_to_2500_nm": 15}, "structure": {"cell": {"a": 10.4}, "sites": [["Cu", "4a", 0, 0, 0], ["Cu", "32f", 0.3711, 0.3711, 0.3711], ["S", "8c", 0.25, 0.25, 0.25], ["S", "24e", 0.2441, 0, 0]], "relaxed_in": "r²SCAN", "starting_structure": "a calculated one from the Open Quantum Materials Database"}, "ground_state": {"method": "r²SCAN", "program": "dft", "energy_above_hull_meV_per_atom": 61, "magnetic_order": "none"}, "notes_on_the_results": {"notes": ["The mean ε₁ first rises through zero at 2.21 eV, but with an ε₂ of 3.5 that is too damped to count as a plasmon. With such a loss a zero counts only if its width is under a fifth of its energy, and this one's width is more than that energy. The lowest zero that is sharp, or has little loss, is the plasmon at 19.53 eV.", "Up to 8 eV, the mean ε₂ of the transitions between bands has local peaks of 3.8 at 2.4 eV and 7.0 at 7.1 eV. It is already over 1 at 0.3 eV, the lowest energy that is looked at, so no onset is given. But it falls under 1 higher up. Counting only energies below 5 eV, it stays there longest from 3.46 eV, and that stretch ends at 3.82 eV. A clear window, in which it stays under 1 just above the plasmon, is looked for only where the plasmon lies under 5 eV.", "Between 0.5 and 5 eV, a small sphere of it in water absorbs with its most prominent peak at 1.71 eV, where its cross-section for each volume is 74 μm² per μm³ and ε is −3.9 + 2.4i. The sphere's plasmon needs ε₁ near −3.5 and a small ε₂.", "The remaining notes are on the crystal's structure and ground state.", "Another structure of this formula, one built by analogy with a form of Cu₉Se₈, in space group R3m, lies 47 meV per atom below the crystal."]}, "run_times": {"this_property": ["r²SCAN single point with independent-particle optics (17 atoms, 6×6×6 k-mesh, 195 bands, k·p interpolation between the k-points): 48 s on 4 vCPUs (Intel Xeon)."]}}